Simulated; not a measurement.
{"formula": "Mg2Rh4InGe", "space_group": "P4/mmm", "property": "relaxed structure and formation energy", "method": {"name": "r²SCAN", "program": "dft", "known_error": "On alloys and other crystals with few anions or none in our tests, it missed measured formation enthalpies by 0.05 eV per atom and volumes by 1.5% on average. Its competing phases and elements may have used one too. Put on one zero, their energies agreed within 0.13 meV per atom in nine of ten, but about one magnetic run in fifty ended in another state."}, "notes": ["A learned potential took the relaxation's first steps, and DFT finished it. No distortion of lower symmetry was looked for, except any that an order of spins or orbitals brings, so the crystal may be unstable against one.", "The hull is built from a list of measured and predicted phases of these elements, in the same method. Most of those were relaxed by a learned potential and then loosely by DFT, which in a few left the potential's cell as it was.", "In our tests the cohesive energies of 22 transition metals missed by 0.4 eV per atom on average, and a compound carries its elements' errors in proportion.", "The states at the Fermi level are averaged over about 0.1 eV.", "A label such as Mg1 counts that element's sites, in the structure's order.", "Our list of phases has no other structure of this formula, so none was compared."], "structure": {"cell": {"a": 4.346, "c": 6.224}, "sites": [["Mg", "1a", 0, 0, 0], ["Mg", "1d", 0.5, 0.5, 0.5], ["Rh", "4i", 0, 0.5, 0.2351], ["In", "1b", 0, 0, 0.5], ["Ge", "1c", 0.5, 0.5, 0]], "relaxed_in": "r²SCAN", "before_relaxation": {"source": "a guess, made by putting other elements into another crystal's structure, and relaxing or resizing it with learned potentials", "space_group": "P4/mmm", "cell": {"a": 4.341, "c": 6.227}, "sites": [["Mg", "1a", 0, 0, 0], ["Mg", "1d", 0.5, 0.5, 0.5], ["Rh", "4i", 0, 0.5, 0.2345], ["In", "1b", 0, 0, 0.5], ["Ge", "1c", 0.5, 0.5, 0]]}}, "values": {"formation_energy_eV_per_atom": -0.645, "energy_above_hull_meV_per_atom": 0, "cohesive_energy_eV_per_atom": 4.58, "band_gap_eV": 0.0, "states_at_fermi_level_per_eV_per_atom": 0.2, "unenhanced_sommerfeld_coefficient_mJ_per_K2_per_mol_of_atoms": 0.47, "density_g_per_cm3": 9.15, "volume_Å3_per_atom": 14.69, "magnetic_order": "none", "dimensions_of_bonding": 3, "is_polar": false, "nearest_neighbours_Å": {"Mg–Rh": 2.62, "Rh–Ge": 2.62, "Rh–In": 2.73}, "neighbours": {"Mg1": "8 Rh at 2.62 Å, 4 Ge at 3.07 Å and 2 In at 3.11 Å", "Mg2": "8 Rh at 2.73 Å, 4 In at 3.07 Å and 2 Ge at 3.11 Å", "Rh": "4 Mg (2 at 2.62 and 2 at 2.73 Å), 2 Ge at 2.62 Å, 2 In at 2.73 Å and 5 Rh (1 at 2.93 and 4 at 3.07 Å)", "In": "8 Rh at 2.73 Å and 6 Mg (4 at 3.07 and 2 at 3.11 Å)", "Ge": "8 Rh at 2.62 Å and 6 Mg (4 at 3.07 and 2 at 3.11 Å)"}, "lowest_mixture_of_other_formulas": [{"formula": "Mg2Rh3Ge", "space_group": "P-3m1", "share_of_atoms": 0.375, "formation_energy_eV_per_atom": -0.659, "structure_is_from": "OQMD"}, {"formula": "MgRh3In2", "space_group": "P-3m1", "share_of_atoms": 0.375, "formation_energy_eV_per_atom": -0.603, "structure_is_by_analogy": true}, {"formula": "MgRh2Ge", "space_group": "Fm-3m", "share_of_atoms": 0.25, "formation_energy_eV_per_atom": -0.639, "structure_is_from": "the Materials Project"}], "energy_above_that_mixture_meV_per_atom": -11}, "notes_on_the_results": {"notes": ["The formation energy is relative to hcp Mg, fcc Rh, tetragonal In and diamond Ge.", "The relaxed crystal is itself among the listed phases, one built by analogy with a form of Mg₂Rh₄GaGe.", "No lower state came from starting with parallel spins."]}, "run_times": {"relaxation_and_ground_state": ["The learned potential PET-MAD, first guess at the structure, which DFT may not use (8 atoms): 7 s on 4 vCPUs (Intel Xeon).", "r²SCAN single point, 5 runs (8 atoms): from 8 s (72 k-points, spin-polarised) to 16 s (720 k-points) on 4 vCPUs (AMD EPYC), summing to 55 s.", "r²SCAN relaxation (8 atoms, 288 k-points, 5 steps): 16 s on 4 vCPUs (AMD EPYC).", "r²SCAN relaxation (8 atoms, 720 k-points, 4 steps): 11 s on 16 vCPUs (AMD EPYC).", "r²SCAN single point with band energies (8 atoms, 392 k-points, bands at 186 k-points): 14 s on 4 vCPUs (AMD EPYC).", "Together these used 9.1 vCPU-minutes."]}}